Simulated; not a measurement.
{"formula": "Ca2As", "space_group": "Fm-3m", "property": "orbital make-up of the electronic states", "method": {"name": "r²SCAN+rVV10, with Löwdin's projections of the states", "program": "our DFT code", "known_error": "In our tests on 61 crystals, our DFT code and VASP agreed within 0.05 eV on a centre and 1 point on a share nine times in ten, but another choice of orbitals often changes a share by 10 to 60% of itself, and typically moves a centre by 0.1 eV, or by 0.3 for an early metal's d and 0.7 for a metal's p."}, "notes": ["Our DFT code projects the states on free atoms' orbitals, made orthogonal by Löwdin's method, and our own script averages over energy, so counts and shares are approximate.", "A shell's centre is the mean energy of the middle 80% of its filled states, over all its element's atoms, and its marks are the means around their 10% and 90% points. Its count includes its share of the bonds, so a formally empty shell has one too.", "Energies are from the Fermi level, and states are counted down to −17 eV. A shell may have gaps between its marks, so its centre is a mean and needn't be a level. Weight in a distant band can pull a mark far out, and the centre too.", "Densities of states are of both spins, and are converged to about 5%, except beside narrow peaks and in dips. Those at the Fermi level are averaged over about 0.1 eV, so beside a steep edge they take in its tail.", "The rest of the states lies in shells that aren't named, such as most elements' outer s, or in no orbital, as between the atoms. Most metals' empty p shells aren't projected on, so their neighbours' counts and shares take in part of that weight.", "The empty d shell of Ca is projected on for the shares, and not for the counts.", "The d shell of Ca is wide enough to take in part of the neighbours' states, so its weight at the Fermi level can be too high."], "structure": {"cell": {"a": 6.948}, "sites": [["Ca", "8c", 0.25, 0.25, 0.25], ["As", "4a", 0, 0, 0]], "relaxed_in": "r²SCAN+rVV10", "starting_structure": "a calculated one from the Alexandria database"}, "values": {"filled_shells": {"As 4s": {"electrons_per_atom": 1.8, "centre_eV": -11.34, "lower_mark_eV": -11.5, "upper_mark_eV": -11.0}, "As 4p": {"electrons_per_atom": 4.9, "centre_eV": -3.28, "lower_mark_eV": -4.2, "upper_mark_eV": -2.9}}, "states_at_the_fermi_level_per_eV_per_atom": 0.39, "mean_states_per_eV_per_atom_in_ranges_from_the_fermi_level": {"−1.5 to 0 eV": 0.22, "−0.3 to 0 eV": 0.41, "0 to 0.3 eV": 0.41, "0 to 1.5 eV": 0.74}, "shares_at_the_fermi_level_percent": {"Ca 3d": 76, "As 4p": 5, "As 4s": 2, "the rest": 17}, "states_at_the_fermi_level_per_eV_per_atom_of_its_element": {"Ca 3d": 0.45, "As 4s": 0.023, "As 4p": 0.056}}, "ground_state": {"method": "r²SCAN+rVV10", "program": "our DFT code", "energy_above_hull_meV_per_atom": 75, "magnetic_order": "none"}, "notes_on_the_results": {"notes": ["Within 1.5 eV of the Fermi level the density of states, per eV and atom and averaged over about 0.1 eV, is highest (1.83) at the upper end of that range. Unaveraged, it is under 0.002, as in a gap or a very light band, from about −2.78 to −1.03 eV.", "The remaining notes are on the crystal's structure and ground state.", "Another structure of this formula, one from the Materials Project in space group I4/mmm, lies 28 meV per atom below the crystal."]}, "run_times": {"this_property": ["Our DFT code, r²SCAN+rVV10 single point with density of states, 2 runs (3 atoms, 9×9×9 k-mesh, 16×16×16 k-mesh for the density of states): 13 to 18 s each on 4 vCPUs (Intel Xeon).", "Of these, the runs added for the analysis of the shells (methods run: r²SCAN+rVV10) used 52 vCPU-seconds.", "Of these, the runs added for the analysis of the Fermi level (methods run: r²SCAN+rVV10) used 72 vCPU-seconds.", "A calculation may also rest on runs that weren't added for it."]}}